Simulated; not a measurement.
{"formula": "BiS", "space_group": "Pnma", "property": "relaxed structure and formation energy", "method": {"name": "r²SCAN+rVV10", "program": "dft"}, "notes": ["The hull is built from a list of measured and predicted phases of these elements, in the same method. Most of those were relaxed by a learned potential and then loosely by DFT, which in a few left the potential's cell as it was.", "Without spin–orbit coupling, which lowers free atoms of Tl, Pb, Bi and Po, the cohesive energy is too high.", "A label such as Bi1 counts that element's sites, in the structure's order.", "The formation energy is relative to rhombohedral Bi and orthorhombic S₈.", "Without spin–orbit coupling, the gap in r²SCAN+rVV10 of a compound of Pb, Bi or Po can be far wider than the real one, as it is in PbTe and Bi₂Te₃.", "With spin–orbit coupling a gap in r²SCAN+rVV10 is usually too narrow, so it needn't be nearer the real one than the gap without."], "caution": "Some of these results are doubtful; see the notes after them.", "structure": {"cell": {"a": 7.146, "b": 7.852, "c": 7.847}, "sites": [["Bi", "4c", 0.0434, 0.25, 0.0623], ["Bi", "4c", 0.1515, 0.25, 0.6008], ["S", "8d", 0.2103, 0.0213, 0.8397]], "relaxed_in": "r²SCAN+rVV10", "before_relaxation": {"source": "a calculated one from the Alexandria database", "space_group": "Pnma", "cell": {"a": 7.252, "b": 7.766, "c": 8.205}, "sites": [["Bi", "4c", 0.0357, 0.25, 0.0599], ["Bi", "4c", 0.1588, 0.25, 0.6246], ["S", "8d", 0.2242, 0.0142, 0.8539]]}}, "values": {"formation_energy_eV_per_atom": -0.261, "energy_above_hull_meV_per_atom": 117, "cohesive_energy_eV_per_atom": 3.07, "band_gap_eV": 0.34, "gap_is_direct": false, "least_direct_gap_eV": 0.67, "density_g_per_cm3": 7.27, "volume_Å3_per_atom": 27.52, "magnetic_order": "none", "formation_energy_with_spin_orbit_eV_per_atom": -0.183, "band_gap_with_spin_orbit_eV": 0.0, "states_at_fermi_level_with_spin_orbit_per_eV_per_atom": null, "dimensions_of_bonding": 3, "is_polar": false, "nearest_neighbours_Å": {"Bi–S": 2.63}, "neighbours": {"Bi1": "4 S (2 at 2.77 and 2 at 2.90 Å) and 1 Bi at 3.08 Å [BiS₄, all to one side, with angles of 81, 88, 94 and 156°]", "Bi2": "4 S (2 at 2.63 and 2 at 3.12 Å, the nearest two 86° apart) and 1 Bi at 3.08 Å [BiS₄, all to one side, with angles of 86, 87 and 152°; 2 more S at 3.66 Å]", "S": "4 Bi at 2.63 to 3.12 Å"}, "lowest_mixture_of_other_formulas": [{"formula": "Bi2S3", "space_group": "Pnma", "share_of_atoms": 0.833, "formation_energy_eV_per_atom": -0.454, "structure_is_from": "the Materials Project"}, {"formula": "Bi", "share_of_atoms": 0.167}], "energy_above_that_mixture_meV_per_atom": 117}, "measured": ["Measured on BiS (phase not stated): density 7.7 g/cm³."], "notes_on_the_results": {"notes": ["DFT reaches this structure both by itself and after a learned potential has taken the relaxation's first steps. No distortion of lower symmetry was looked for, except any that an order of spins or orbitals brings, so the crystal may be unstable against one.", "The values with spin–orbit coupling rest on a further run, with no atom moved. All the others leave it out. In our tests on four compounds of Pb, formation energies lay 0.12 eV per atom below measured enthalpies on average without the coupling, and 0.03 below with it. Its states at the Fermi level have no value with spin–orbit coupling, since the mesh of k-points doesn't resolve so few.", "With a gap as narrow as this crystal's, r²SCAN+rVV10 can put the wrong valley lowest, as it does in Ge.", "Through its 4 S, Bi1 shares edges with 4 Bi, and corners with 4 Bi (Bi–S–Bi 99 to 126°). Through its 4 S, Bi2 shares edges with 2 Bi, and corners with 8 Bi (Bi–S–Bi 99 to 170°).", "Another structure of this formula, one built by analogy with a form of BiSe, in space group P-3m1, lies 77 meV per atom below the crystal. That structure has a formation energy of −0.338 eV per atom and 27.6 Å³ per atom, and is listed with 12 atoms in its primitive cell. On its own mesh of k-points, that structure's gap is zero in r²SCAN+rVV10.", "No moments survive from a start with parallel spins.", "The band gap is indirect, from a point near k = (0, 0, 0.4) to a point near k = (0, 0.07, 0). The least direct gap lies at Γ. Here k is in the reciprocal axes of the conventional cell.", "With spin–orbit coupling any gap is at most 0.05 eV."], "on_the_method": {"known_error": "On compounds with a large volume per atom in our tests, it missed measured formation enthalpies by 0.06 eV per atom and volumes by 1.7% on average. Its competing phases and elements may have used any of our builds. Put on one zero, their energies agreed within 0.13 meV per atom in nine of ten, but about one magnetic run in fifty ended in another state."}}, "run_times": {"relaxation_and_ground_state": ["The learned potential PET-MAD, first guess at the structure, which DFT may not use (16 atoms): 14 s on 4 vCPUs (AMD EPYC).", "r²SCAN+rVV10 single point, 3 runs (16 atoms): from 14 s (36 k-points) to 30 s (24 k-points, spin-polarised) on 4 vCPUs (Intel Xeon), summing to 70 s.", "r²SCAN+rVV10 single point (16 atoms, 96 k-points): 10 s on 16 vCPUs (Intel Xeon).", "r²SCAN+rVV10 relaxation, 3 runs (16 atoms): from 8 s (24 k-points, 9 steps) to 16 s (36 k-points, 12 steps) on 16 vCPUs (AMD EPYC), summing to 36 s.", "r²SCAN+rVV10 single point with band energies, 2 runs (16 atoms, 54 k-points): 9 s (bands at 25 k-points) and 17 s (bands at 85 k-points) on 16 vCPUs (Intel Xeon).", "r²SCAN+rVV10 single point with band energies (16 atoms, 54 k-points, bands at 7 k-points): 16 s on 4 vCPUs (Intel Xeon).", "r²SCAN+rVV10+SOC single point with band energies, 2 runs (16 atoms, 36 k-points): 15 s (with a search for the band edges over many further k-points) and 29 s (bands at 14 k-points) on 16 vCPUs.", "r²SCAN+rVV10+SOC single point with density of states (16 atoms, 54 k-points, 432-point k-mesh for the density of states): 2.9 min on 16 vCPUs (AMD EPYC).", "Together these used 84 vCPU-minutes."]}}